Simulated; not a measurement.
{"formula": "Zr5Si3", "space_group": "P6_3/mcm", "property": "core-level shift in X-ray photoemission", "of": {"line": "Si 2p", "reference": "silicon, in space group 227"}, "method": {"name": "r²SCAN without spin–orbit coupling, with a core electron lifted to the Fermi level on one atom in a supercell of 96 atoms, and the valence electrons relaxed (ΔSCF). Our own script subtracts the reference crystal's result", "program": "VASP 6.6.1, with our DFT code and pydefect 0.10.1 for a charged supercell's images", "known_error": "In our tests on 43 lines of metals it missed the measured shifts by 0.3 eV on average, and Pd's and Pt's in intermetallics were about 0.6 too high."}, "notes": ["The reference is counted from its valence band's top, so the shift is higher than it would be from its Fermi level, by up to its gap. The reference's hole is corrected for its periodic images, and that is subtracted with it.", "A positive shift is a higher binding energy than the reference's. The initial-state part is from the level's depth in the ground state, and the screening part is positive where the hole is screened less well than in the reference. Satellites, vibrations and surfaces are left out.", "The level's depth is from the crystal's own cell, and the screening part from two runs of the supercell with the same settings, with the hole and without. There the hole's atom is a species of its own, and the others may have softer PAW files.", "The reference was calculated at its measured structure."], "values": {"binding_energy_from_the_fermi_level_eV": 98.15, "binding_energy_shift_eV": -0.64, "initial_state_part_eV": -0.34, "screening_part_eV": -0.3, "counted_from": "the Fermi level", "reference_counted_from": "the valence band's top"}, "structure": {"cell": {"a": 7.998, "c": 5.572}, "sites": [["Zr", "4d", "1/3", "2/3", 0], ["Zr", "6g", 0.2544, 0, 0.25], ["Si", "6g", 0.6114, 0, 0.25]], "relaxed_in": "r²SCAN", "starting_structure": "a measured one from the Crystallography Open Database"}, "ground_state": {"method": "r²SCAN", "program": "our DFT code", "energy_above_hull_meV_per_atom": 22, "magnetic_order": "none"}, "run_times": {"this_property": ["Our DFT code, r²SCAN DFPT permittivity and Born charges with their ground state (2 atoms, 9×9×9 k-mesh, further k-points of its own for the field's response): 3 s on 4 vCPUs (AMD EPYC).", "pydefect, image-charge correction: 2 s on 4 vCPUs (AMD EPYC).", "Its runs, timed or not, include those on its reference."]}}